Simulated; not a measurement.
{"formula": "CoPd3Se8", "space_group": "C2/m", "property": "one free layer's structure and bands, and the energy to peel it off the crystal", "method": {"name": "r²SCAN+rVV10", "program": "dft", "known_error": "In our tests its exfoliation energies lay within the wide scatter of measurements for three crystals and 35% under the one measurement for a fourth, and of gapless layers only graphene has been compared, whose work function it put 0.3 eV too low."}, "notes": ["Energies are for each Å² that the layer has in the crystal.", "The layer's values leave out spin–orbit coupling.", "The shortest contact between the crystal's layers is Se–Se.", "The layer was relaxed with about 14 Å of vacuum between its images, keeping its symmetry, and wasn't tested for distortions or unstable vibrations. Its cell is converged to about 0.3% by its stress, with any steps made between relaxations in fixed cells.", "The space group and the ground state are the bulk crystal's, as are the sizes of the errors in the later notes, though their warnings about the method hold for the layer too."], "caution": "Some of these results are doubtful; see the notes after them.", "values": {"exfoliation_energy_meV_per_Å2": 36.3, "exfoliation_energy_meV_per_atom": 143, "exfoliation_energy_from_a_better_stacking_meV_per_Å2": 36.6, "layer_band_gap_eV": 0.0, "layer_states_at_fermi_level_per_eV_per_atom": 0.33, "layer_work_function_eV": 5.68, "layer_magnetic_order": "none", "layer_thickness_between_outermost_nuclei_Å": 2.8, "layer_strain_when_freed_percent": -3.5, "layer_spacing_in_the_crystal_Å": 4.95, "shortest_contact_between_layers_Å": 3.13}, "structure": {"free_layer": {"layer_group_in_its_standard_setting": "p-3m1", "cell": {"a": 7.117, "b": 7.117, "gamma": 120.0}, "columns": ["element", "x", "y", "height_Å"], "atoms": [["Co", 0.0, 0.0, 0.0], ["Pd", 0.0, 0.5, 0.0], ["Pd", 0.5, 0.0, 0.0], ["Pd", 0.5, 0.5, 0.0], ["Se", 0.6667, 0.3333, -1.402], ["Se", 0.1581, 0.3162, -1.349], ["Se", 0.1581, 0.8419, -1.349], ["Se", 0.6838, 0.8419, -1.349], ["Se", 0.3162, 0.1581, 1.349], ["Se", 0.8419, 0.1581, 1.349], ["Se", 0.8419, 0.6838, 1.349], ["Se", 0.3333, 0.6667, 1.402]], "relaxed_in": "r²SCAN+rVV10"}, "bulk_crystal": {"cell": {"a": 9.891, "b": 7.374, "c": 8.105, "beta": 127.99}, "sites": [["Co", "2a", 0, 0, 0], ["Pd", "2b", 0, 0.5, 0], ["Pd", "4f", 0.25, 0.25, 0.5], ["Se", "4i", 0.2006, 0, 0.6658], ["Se", "4i", 0.285, 0, 0.3185], ["Se", "8j", 0.0495, 0.2376, 0.8443]], "relaxed_in": "r²SCAN+rVV10", "starting_structure": "a calculated one from the Alexandria database"}}, "ground_state": {"method": "r²SCAN+rVV10", "program": "dft", "energy_above_hull_meV_per_atom": 4, "magnetic_order": "none"}, "notes_on_the_results": {"notes": ["By an estimate from runs of rigid layers, the crystal would gain 0.3 meV/Å² by sliding its layers to another stacking."]}, "run_times": {"this_property": ["r²SCAN+rVV10 single point, 14 runs (12 atoms): from 13 s (64 k-points, cell with vacuum) to 3.1 min (896 k-points) on 16 vCPUs, summing to 12 min.", "r²SCAN+rVV10 single point (12 atoms, 64 k-points, cell with vacuum): 21 s on 4 vCPUs (Intel Xeon).", "r²SCAN+rVV10 relaxation in a fixed cell, 5 runs (12 atoms, 64 k-points, cell with vacuum): from 8 s to 14 s (both of those: 4 steps) on 16 vCPUs, summing to 54 s.", "r²SCAN+rVV10 single point with band energies (12 atoms, 64 k-points, bands at 54 k-points, cell with vacuum): 16 s on 16 vCPUs (Intel Xeon).", "Together these used 3.5 vCPU-hours."]}}